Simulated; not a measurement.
{"formula": "CaRu2SiP", "space_group": "I4mm", "property": "Mössbauer parameters", "of": {"nucleus": "99Ru"}, "method": {"name": "r²SCAN", "program": "dft", "known_error": "In our tests its isomer shifts missed 11 measured ones by 0.06 mm/s on average, of a range of 1.9."}, "notes": ["The parameters are for atoms at rest. Velocities are for the γ ray of 89.4 keV. The coupling is eQVzz, for the excited level's tabulated quadrupole moment Q of +231 mb (Stone, IAEA, INDC(NDS)-0833, 2021).", "The isomer shift is against Ru metal, from the density at the nucleus by a straight line that is fitted to the measured shifts of 11 sites. Four of those are complex ions, which we calculated in salts of our own choice. We haven't compared this nucleus's calculated couplings with measured ones."], "values": {"sites": {"Ru": {"isomer_shift_mm_per_s": -0.37, "quadrupole_coupling_mm_per_s": 0.41, "Vzz_1e21_V_per_m2": 5.27, "asymmetry": 0.25, "Vzz_axis": "along c"}}}, "structure": {"cell": {"a": 4.112, "c": 9.658}, "sites": [["Ca", "2a", 0, 0, 0], ["Ru", "4b", 0, 0.5, 0.2466], ["Si", "2a", 0, 0, 0.3674], ["P", "2a", 0, 0, 0.6344]], "relaxed_in": "r²SCAN", "starting_structure": "a calculated one from the Open Quantum Materials Database"}, "ground_state": {"method": "r²SCAN", "program": "dft", "energy_above_hull_meV_per_atom": 0, "magnetic_order": "none"}, "notes_on_the_results": {"notes": ["By Löwdin's projections, Ru's d orbitals hold 7.57 electrons, and dxy + dx²−y² − (dxz + dyz)/2 − dz² is −0.23, with z along the axis of Vzz. These counts move charge from anions to cations, so they compare only between sites with like neighbours, and to about 0.03 electron. A positive imbalance makes Vzz more positive, but uneven p orbitals, which aren't counted, often outweigh it."]}, "run_times": {"this_property": ["r²SCAN single point with electric field gradients, 2 runs (5 atoms): 23 s (2,304 k-points) and 27 s (4,800 k-points) on 4 vCPUs (AMD EPYC).", "r²SCAN single point (5 atoms, 1,125 k-points): 25 s on 4 vCPUs (AMD EPYC).", "Together these used 5.0 vCPU-minutes."]}}